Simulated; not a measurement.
{"material": "Rh(001) on LiF(110) (rock salt structure)", "family": "metal films on oxides and halides", "design": {"metal": "Rh(001)", "substrate": "LiF(110)"}, "interface": "Rh(001) on LiF(110) (rock salt structure)", "metal_structure": "fcc", "model": "A clean film on a clean face, at 0 K. It is strained to a common cell with at least six of its atoms to a layer, and never to a smaller one or a multiple of that, even where the two lattices match, so it usually meets the face at many different sites. The work of adhesion is the work to part them, or twice the metal's surface energy if that is less. The contact angle follows from it by the Young–Dupré equation.", "method": "r²SCAN+rVV10 with PAW at 450 eV, in the DFT code. The learned potential PET-MAD searched for the face's reconstruction and the film's placing, and DFT relaxed the lowest that it found, with the ceramic's lower half held and the film's outer layers rigid. There is no dipole correction. Each material's crystal and surface energy, and an insulator's band edges, were calculated once beforehand, and aren't among this design's timed runs.", "check_against_measurements": {"summary": "The work of adhesion was compared with published wetting, mostly read at second hand (Harding 1970, Ogino 1973, Li 1992, Gladkikh 2015, and others). Nearly all is of liquid drops, whose works were divided by 0.78, the median ratio of the liquids' measured tensions to the calculated surface energies. On 46 pairs, changes were 0.73 J/m² off, against 0.84 for predicting none, but changes of substrate alone were no better than predicting none, and Fe, Co and Ni on silica came out about 1 J/m² too low. So the least change is supported only for a change of metal. A single contact angle, fitted to all pairs, does better, at 0.60. Pairs that reacted in the laboratory were left out, though some are allowed here, such as Ti on MgO. The angle was not scored, and the height and the barrier are unchecked. Three pairs that were found later, on Y₂O₃ and BaTiO₃, were missed by 0.4 to 0.6 J/m², and leave those figures nearly as they are. Only 16 of the listed crystals were compared, so the rest are unchecked, as are films of Sb, Bi and compounds.", "properties": {"work of adhesion": {"bar": "missed, with an error in a change of 0.73 J/m² where at most 0.45 was allowed, and 73% of signs right where 80% were needed", "least_change_taken_as_resolved": "0.8 J/m²"}}, "failed": {"a work of adhesion's change between two substrates": "an error in a change of 0.68 J/m², against a bar of 0.45 and 0.60 for predicting no change"}}, "work_of_adhesion_J_per_m2": 0.72, "work_to_part_J_per_m2": 0.72, "work_to_part_before_sides_relax_J_per_m2": 0.8, "work_to_part_by_PET_MAD_J_per_m2": 0.42, "given_back_as_sides_relax_J_per_m2": {"film": 0.05, "ceramic": 0.03}, "contact_angle_degrees": 140, "metal_surface_energy_J_per_m2": 3.08, "ceramic_surface_energy_mean_of_both_faces_J_per_m2": 1.05, "first_layer_above_highest_ceramic_atom_angstrom": 2.36, "first_layer_to_nearest_ceramic_atom": {"Rh–F": {"least_angstrom": 2.34, "mean_angstrom": 2.76, "film_atoms": 9, "film_atoms_near_the_least": 4, "near_means_within_angstrom": 0.35}, "Rh–Li": {"least_angstrom": 2.63, "mean_angstrom": 2.83, "film_atoms": 9, "film_atoms_near_the_least": 8, "near_means_within_angstrom": 0.35}}, "in_the_top_angstrom_of_a_cell_of_the_bare_face": "1 F and 1 Li", "area_angstrom2": 67.0, "film_principal_strains": [0.0488, -0.0111], "angle_as_laid_between_film_shortest_in_plane_bond_and_face_shortest_repeat_degrees": 19.5, "k_mesh": [3, 3, 1], "electron_barrier_with_HSE06_edges_eV": 6.18, "ceramic_HSE06_gap_on_its_mesh_eV": 11.8, "barrier_range_over_the_middle_atoms_eV": 0.25, "barrier_definition": "The bulk's HSE06 conduction edge, lined up on the electrostatic potential at the slab's middle atoms, less the slab's r²SCAN+rVV10 Fermi level. The range is the span of those atoms' line-ups. That span is between single sites of a thin, relaxed slab, and isn't the mean's error. In 173 test designs the innermost atoms alone moved the mean by at most about 0.25 eV.", "bulk_HSE06_and_r2SCAN_edges_seconds_on_16_CPUs": 9, "structure_relaxed_by_PET_MAD": {"cell_angstrom": [[-8.428, 0.0, 0.0], [-2.81, -7.946, 0.0], [0.0, 0.0, 25.972]], "elements": ["F", "F", "F", "F", "F", "F", "Li", "Li", "Li", "Li", "Li", "Li", "F", "F", "F", "F", "F", "F", "Li", "Li", "Li", "Li", "Li", "Li", "F", "F", "F", "F", "F", "F", "Li", "Li", "Li", "Li", "Li", "Li", "F", "F", "F", "F", "F", "F", "Li", "Li", "Li", "Li", "Li", "Li", "F", "F", "F", "F", "F", "F", "Li", "Li", "Li", "Li", "Li", "Li", "F", "F", "F", "F", "F", "F", "Li", "Li", "Li", "Li", "Li", "Li", "Rh", "Rh", "Rh", "Rh", "Rh", "Rh", "Rh", "Rh", "Rh", "Rh", "Rh", "Rh", "Rh", "Rh", "Rh", "Rh", "Rh", "Rh", "Rh", "Rh", "Rh", "Rh", "Rh", "Rh", "Rh", "Rh", "Rh", "Rh", "Rh", "Rh", "Rh", "Rh", "Rh", "Rh", "Rh", "Rh"], "positions_angstrom": [[-8.432, -1.986, 5.5], [-5.622, -1.986, 5.5], [-8.432, -5.959, 5.5], [-2.813, -1.986, 5.5], [-5.622, -5.959, 5.5], [-2.813, -5.959, 5.5], [-8.429, -3.98, 5.62], [-5.62, -3.98, 5.62], [-5.62, -0.006, 5.62], [-2.81, -3.98, 5.62], [-2.81, -0.006, 5.62], [-8.429, -0.006, 5.62], [-7.026, -3.972, 6.854], [-4.217, -3.972, 6.854], [-7.026, -7.945, 6.854], [-1.407, -3.972, 6.854], [-4.217, -7.945, 6.854], [-9.836, -7.945, 6.854], [-7.028, -1.989, 6.802], [-4.218, -1.989, 6.802], [-7.028, -5.962, 6.802], [-1.409, -1.989, 6.802], [-4.218, -5.962, 6.802], [-9.837, -5.962, 6.802], [-8.428, -1.987, 8.314], [-5.619, -1.987, 8.314], [-8.428, -5.96, 8.314], [-2.81, -1.987, 8.314], [-5.619, -5.96, 8.314], [-2.81, -5.96, 8.314], [-8.428, -3.973, 8.314], [-5.619, -3.973, 8.314], [-5.619, 0.0, 8.314], [-2.81, -3.973, 8.314], [-2.81, 0.0, 8.314], [0.0, 0.0, 8.314], [-7.028, -3.978, 9.731], [-4.221, -3.977, 9.709], [-4.215, 0.008, 9.737], [-1.412, -3.978, 9.728], [-1.404, 0.008, 9.736], [-7.021, 0.008, 9.714], [-7.02, -1.983, 9.652], [-4.218, -1.985, 9.652], [-7.026, -5.961, 9.674], [-1.407, -1.985, 9.655], [-4.214, -5.959, 9.67], [-9.837, -5.962, 9.668], [-8.427, -1.987, 11.13], [-5.611, -1.981, 11.136], [-8.441, -5.947, 11.196], [-2.808, -1.969, 11.138], [-5.638, -5.97, 11.195], [-2.824, -5.962, 11.185], [-8.459, -3.975, 11.166], [-5.633, -3.99, 11.17], [-5.613, 0.017, 11.191], [-2.851, -3.977, 11.177], [-2.797, 0.008, 11.178], [0.038, 0.003, 11.177], [-7.108, -3.944, 12.553], [-4.275, -3.969, 12.482], [-6.953, -7.94, 12.584], [-1.472, -3.906, 12.542], [-4.163, -7.997, 12.569], [-9.798, -7.969, 12.504], [-7.01, -1.997, 12.358], [-4.204, -2.013, 12.364], [-7.048, -5.933, 12.491], [-1.389, -1.991, 12.369], [-4.232, -5.97, 12.464], [-9.864, -5.93, 12.456], [-14.781, -7.574, 14.852], [-12.239, -8.446, 14.838], [-9.753, -9.343, 14.976], [-15.734, -10.221, 15.006], [-13.256, -11.11, 14.869], [-10.713, -12.0, 14.858], [-16.623, -12.884, 14.941], [-11.331, -5.811, 15.014], [-8.849, -6.668, 14.973], [-7.115, -5.803, 16.706], [-13.099, -6.729, 16.703], [-10.577, -7.576, 16.741], [-8.043, -8.443, 16.743], [-13.973, -9.354, 16.698], [-11.511, -10.201, 16.691], [-9.029, -11.113, 16.733], [-14.926, -11.989, 16.748], [-12.388, -12.825, 16.713], [-14.774, -7.571, 18.578], [-12.277, -8.454, 18.578], [-9.78, -9.336, 18.578], [-15.711, -10.219, 18.578], [-13.214, -11.102, 18.578], [-10.716, -11.985, 18.578], [-16.648, -12.868, 18.578], [-11.341, -5.805, 18.578], [-8.843, -6.688, 18.578], [-7.126, -5.805, 20.472], [-13.058, -6.688, 20.472], [-10.56, -7.571, 20.472], [-8.063, -8.454, 20.472], [-13.994, -9.336, 20.472], [-11.497, -10.219, 20.472], [-8.999, -11.102, 20.472], [-14.931, -11.985, 20.472], [-12.433, -12.868, 20.472]]}, "structure_relaxed_by_DFT": {"cell_angstrom": [[-8.428, 0.0, 0.0], [-2.81, -7.946, 0.0], [0.0, 0.0, 25.972]], "elements": ["F", "F", "F", "F", "F", "F", "Li", "Li", "Li", "Li", "Li", "Li", "F", "F", "F", "F", "F", "F", "Li", "Li", "Li", "Li", "Li", "Li", "F", "F", "F", "F", "F", "F", "Li", "Li", "Li", "Li", "Li", "Li", "F", "F", "F", "F", "F", "F", "Li", "Li", "Li", "Li", "Li", "Li", "F", "F", "F", "F", "F", "F", "Li", "Li", "Li", "Li", "Li", "Li", "F", "F", "F", "F", "F", "F", "Li", "Li", "Li", "Li", "Li", "Li", "Rh", "Rh", "Rh", "Rh", "Rh", "Rh", "Rh", "Rh", "Rh", "Rh", "Rh", "Rh", "Rh", "Rh", "Rh", "Rh", "Rh", "Rh", "Rh", "Rh", "Rh", "Rh", "Rh", "Rh", "Rh", "Rh", "Rh", "Rh", "Rh", "Rh", "Rh", "Rh", "Rh", "Rh", "Rh", "Rh"], "positions_angstrom": [[-8.432, -1.986, 5.5], [-5.622, -1.986, 5.5], [-8.432, -5.959, 5.5], [-2.813, -1.986, 5.5], [-5.622, -5.959, 5.5], [-2.813, -5.959, 5.5], [-8.429, -3.98, 5.62], [-5.62, -3.98, 5.62], [-5.62, -0.006, 5.62], [-2.81, -3.98, 5.62], [-2.81, -0.006, 5.62], [-8.429, -0.006, 5.62], [-7.026, -3.972, 6.854], [-4.217, -3.972, 6.854], [-7.026, -7.945, 6.854], [-1.407, -3.972, 6.854], [-4.217, -7.945, 6.854], [-9.836, -7.945, 6.854], [-7.028, -1.989, 6.802], [-4.218, -1.989, 6.802], [-7.028, -5.962, 6.802], [-1.409, -1.989, 6.802], [-4.218, -5.962, 6.802], [-9.837, -5.962, 6.802], [-8.428, -1.987, 8.314], [-5.619, -1.987, 8.314], [-8.428, -5.96, 8.314], [-2.81, -1.987, 8.314], [-5.619, -5.96, 8.314], [-2.81, -5.96, 8.314], [-8.428, -3.973, 8.314], [-5.619, -3.973, 8.314], [-5.619, 0.0, 8.314], [-2.81, -3.973, 8.314], [-2.81, 0.0, 8.314], [0.0, 0.0, 8.314], [-7.028, -3.977, 9.703], [-4.218, -3.977, 9.678], [-4.214, 0.007, 9.708], [-1.411, -3.976, 9.7], [-1.403, 0.006, 9.708], [-7.022, 0.005, 9.686], [-7.022, -1.98, 9.661], [-4.216, -1.986, 9.663], [-7.027, -5.961, 9.68], [-1.406, -1.984, 9.661], [-4.214, -5.957, 9.675], [-9.836, -5.965, 9.676], [-8.427, -1.99, 11.1], [-5.614, -1.984, 11.105], [-8.442, -5.95, 11.153], [-2.813, -1.969, 11.104], [-5.628, -5.966, 11.148], [-2.816, -5.963, 11.143], [-8.472, -3.974, 11.149], [-5.644, -3.981, 11.149], [-5.601, 0.011, 11.179], [-2.849, -3.974, 11.159], [-2.787, 0.011, 11.157], [0.04, 0.003, 11.167], [-7.115, -3.967, 12.495], [-4.275, -3.968, 12.412], [-6.941, -7.923, 12.517], [-1.468, -3.902, 12.488], [-4.16, -8.0, 12.515], [-9.79, -7.978, 12.445], [-7.015, -1.996, 12.353], [-4.209, -2.012, 12.362], [-7.043, -5.933, 12.451], [-1.398, -1.986, 12.351], [-4.218, -5.933, 12.438], [-9.861, -5.948, 12.44], [-14.803, -7.562, 14.788], [-12.244, -8.45, 14.783], [-9.751, -9.361, 14.924], [-15.723, -10.216, 14.96], [-13.242, -11.104, 14.822], [-10.685, -12.0, 14.79], [-16.61, -12.918, 14.896], [-11.327, -5.822, 14.974], [-8.853, -6.642, 14.927], [-7.111, -5.81, 16.67], [-13.091, -6.74, 16.662], [-10.577, -7.602, 16.688], [-8.037, -8.441, 16.687], [-13.965, -9.352, 16.647], [-11.501, -10.209, 16.644], [-9.019, -11.121, 16.679], [-14.911, -11.981, 16.696], [-12.38, -12.823, 16.668], [-14.767, -7.576, 18.534], [-12.27, -8.458, 18.534], [-9.773, -9.341, 18.534], [-15.704, -10.224, 18.534], [-13.206, -11.107, 18.534], [-10.709, -11.99, 18.534], [-16.64, -12.873, 18.534], [-11.333, -5.81, 18.534], [-8.836, -6.692, 18.534], [-7.119, -5.81, 20.428], [-13.05, -6.693, 20.428], [-10.553, -7.576, 20.428], [-8.056, -8.458, 20.428], [-13.987, -9.341, 20.428], [-11.49, -10.224, 20.428], [-8.992, -11.107, 20.428], [-14.923, -11.99, 20.428], [-12.426, -12.873, 20.428]]}, "run_times": ["search of a film's placings with PET-MAD (108 atoms): 55 s on 16 vCPUs (AMD EPYC).", "r²SCAN+rVV10 relaxation of a slab, 5 runs (36 to 108 atoms): 17 to 124 s each on 16 vCPUs (AMD EPYC, Intel Xeon).", "r²SCAN+rVV10 levels of a slab (108 atoms): 44 s on 16 vCPUs (AMD EPYC)."]}